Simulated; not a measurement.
{"fragment": "SiCl3", "formula": "SiCl3", "face": "Ni(111)", "about": "Part of a network of reactions for the thermal atomic layer deposition of Ni on itself. The slab was cut from the crystal at rev-vdW-DF2's lattice (a = 3.497 Å), and is 6.1 Å thick, with its lowest 50% of atoms held. It's a magnet in rev-vdW-DF2, with up to 0.7 μB on an atom, and the learned potentials that proposed its structures take no spin. In rev-vdW-DF2's tests of this slab with Cl, CO and an adatom, a finer k-mesh than the energies' moved an energy of adsorption by up to 0.01 eV (0.8%), a wider cell (where the site was the same) by 0.007 eV (0.4%), and more held layers by 0.01 eV (0.6%), where the percentages are of those energies' mean size. r²SCAN+rVV10 makes the clean slab a stronger magnet than rev-vdW-DF2 does (0.81 μB an atom against 0.65), and can stand apart on it: counted from CH₄ and H₂, it puts a C atom 0.48 eV higher, against at most 0.13 on the pure metals without spin.", "method": "Plane-wave PAW DFT. rev-vdW-DF2 made the structures and vibrations, from starts that learned potentials proposed, and r²SCAN+rVV10, optB88-vdW and RPBE are single points on those structures. optB88-vdW is close kin to rev-vdW-DF2, so their agreement shows little, and RPBE has no dispersion, so it binds large fragments too weakly. A star marks what is adsorbed. Each fragment is alone in its cell on a clean face, where a film that grows is crowded and rough. Energies are electronic, with no zero-point energy unless they say so. The slab is Ni64, with its lowest 32 atoms held, in a cell of 0.85 nm² by 22.5 Å, with a dipole correction. Its k-mesh is 2×2 shifted for structures and 3×3 shifted for energies, which are extrapolated from a Gaussian smearing of 0.2 eV. Each energy had a search for lower electronic states. rev-vdW-DF2's also tested for a magnet, and the other methods have spin only where it found one. Free molecules and solids were relaxed in rev-vdW-DF2 too, in cells and meshes of their own, and each method has one cutoff for them and the slab. Atoms count as bonded within 1.22 times the sum of their covalent radii plus 0.1 Å, and hollows of different stacking aren't told apart. Wavenumbers are with the slab held still, so by the reduced mass the stretch of a bond to one of its atoms is too low, by up to about half where that atom is much the lighter.", "search": "The learned potential PET-MAD relaxed 112 starts, which were made by docking it at random sites. It then tried 64 changes to the lowest. Another learned potential relaxed 144 more starts. DFT relaxed 5 of the proposed structures.", "known_errors": ["Against 9 binding energies of H, O and small molecules on Ru, Rh and Ir, derived from measurements, the mean absolute error was 0.33 eV (29% of the mean size) in rev-vdW-DF2, 0.49 (43%) in r²SCAN+rVV10, 0.33 (29%) in optB88-vdW and 0.29 (25%) in RPBE. In rev-vdW-DF2, all of them were too strong. RPBE's error is mostly that of NH₃ and two alkanes, which it binds too weakly or not at all. In rev-vdW-DF2, 7 differences between them of over 0.2 eV (0.61 on average) were 25% off, and 100% had the right sign. So rev-vdW-DF2 missed our pass mark (0.2 eV and 25%, with differences under 50% off and 85% right in sign). Trends between faces are barely tested. No measured case had a halogen, a precursor or a large ligand, or was on Mo or a compound.", "A random 75 early fragments were searched again, about three times as hard and from another seed. In rev-vdW-DF2 that found a state over 0.1 eV lower (3% of a mean formation energy) in 6 of them, by at most 0.8 eV. The larger ones among them had had about 50 to 65 starts on PET-MAD, where later ones have 112."], "first_starts_that_became_something_else_on_PET-MAD": {"SiCl2* + Cl*": 36, "SiCl* + 2 Cl*": 32, "3 Cl* + Si*": 5}, "formation_energy_eV": {"reaction": "3 HCl(g) + SiH4(g) → SiCl3* + 3.5 H2(g)", "rev-vdW-DF2": -3.8, "r²SCAN+rVV10": -4.07, "optB88-vdW": -3.85, "RPBE": -2.32, "range": "1.75 eV, 50% of their mean size (0.27 eV without RPBE)", "signs": "agree"}, "in_rev-vdW-DF2": {"bonded": "Si to 3 Ni; Cl to 1 Ni (×2)", "bonds_to_the_slab_Å": {"Si2–Ni(s)": [2.31, 2.31, 2.38], "Cl3–Ni(s)": [2.38], "Cl4–Ni(s)": [2.38]}, "own_bonds_Å": {"Cl1–Si2": 2.07, "Si2–Cl3": 2.28, "Si2–Cl4": 2.27}, "bader_charge_e": -0.18, "bader_charges_e": {"Cl1": -0.71, "Si2": 1.7, "Cl3": -0.59, "Cl4": -0.59}, "work_function_eV": {"clean": 5.33, "with_it": 5.46}, "d_band_centre_of_the_bonded_atoms_when_clean_eV": -1.46, "moment_of_the_cell_μB": {"clean": 41.45, "with_it": 40.61}, "largest_move_of_a_slab_atom_Å": 0.14, "wavenumbers_cm-1": "38 49 55 81 92 111 144 154 224 291 309 520", "poses_and_their_eV_above_it_on_the_structures_mesh": [["Si to 3 Ni; Cl to 1 Ni (×2)", 0.0], ["Cl to 1 Ni; Si to 3 Ni", 0.02], ["Cl to 1 Ni; Si to 1 Ni", 0.05]], "structure_Å": "Cl1 0.00 0.00 3.48; Si2 0.00 1.24 1.82; Cl3 -1.72 2.62 2.39; Cl4 1.72 2.62 2.40; Ni(s) 0.00 2.68 -0.07; Ni(s) 1.22 0.49 0.01; Ni(s) -1.23 0.49 0.01; Ni(s) -2.47 2.67 0.14; Ni(s) 2.46 2.67 0.14"}, "run_times": ["a search for a fragment's poses with the learned potential PET-MAD (68 atoms): 524 s on 16 vCPUs (AMD EPYC).", "relaxations with a learned potential, and not DFT (68 atoms): 15 s on one shared H100.", "rev-vdW-DF2 relaxation of a slab, 6 runs (64 to 68 atoms): 78 to 415 s each on 16 vCPUs (AMD EPYC, Intel Xeon).", "rev-vdW-DF2 single point on a slab, with a search for lower electronic states, 3 runs (64 to 68 atoms): 123 to 168 s each on 16 vCPUs (AMD EPYC, Intel Xeon).", "r²SCAN+rVV10 single point on a slab, with a search for lower electronic states, 2 runs (64 to 68 atoms): 550 to 727 s each on 16 vCPUs (AMD EPYC, Intel Xeon).", "optB88-vdW single point on a slab, with a search for lower electronic states, 2 runs (64 to 68 atoms): 158 to 228 s each on 16 vCPUs (AMD EPYC, Intel Xeon).", "RPBE single point on a slab, with a search for lower electronic states, 2 runs (64 to 68 atoms): 127 to 316 s each on 16 vCPUs (AMD EPYC, Intel Xeon).", "rev-vdW-DF2 force constants of an adsorbate by finite differences in the DFT code (68 atoms): 596 s on 16 vCPUs (Intel Xeon)."]}